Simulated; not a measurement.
{"formula": "CaSb10O10S6", "space_group": "C2/c", "property": "point defect", "of": {"defect": "Li on Ca's site"}, "method": {"name": "DD-RSH-CAM supercell at one k-point, with the atoms held where r²SCAN left them after a search in PBEsol, and corrected for its size", "program": "VASP 6.6.1, with our DFT code for the band gap and the permittivities, and pydefect 0.10.1 for the correction", "known_error": "Four deep acceptors' levels were 0.4 to 1.2 eV deeper than measured."}, "notes": ["Charges from +1 to −1 were calculated, in a supercell of 108 atoms whose images lie 11.4 Å apart. There, at one mean-value k-point, away from Γ, VASP relaxed nine defect structures with PBEsol, and then, with r²SCAN, the best at each charge that the defect held. A relaxation stops, often at its first step in the second functional, once it is predicted to gain under 4 meV more in the first or 8 meV in the second, and that gain is counted. One that runs out of steps may have up to 50 meV left. The size correction (after Kumagai and Oba) uses a static permittivity taken as 15 to 26 by axis. In our DFT code's perturbation theory with r²SCAN a polar vibration is too near zero in frequency to fix the permittivity, and that vibration is taken as real and very soft.", "Only the nearest neighbours are listed, so longer bonds may be left out.", "In our tests on nine oxides of Zn, Cd or main-group metals, DD-RSH-CAM's gap was always wider than the measured one, by 0.7 eV on average. So this gap may be too wide, and levels may lie nearer one edge or both than is given.", "The remaining notes are on the crystal's structure and ground state.", "The gap in r²SCAN is typically 20 to 30% too narrow, by our tests."], "caution": "Some of these results are doubtful; see the notes after them.", "structure": {"cell": {"a": 25.599, "b": 5.721, "c": 17.142, "beta": 117.58}, "sites": [["Ca", "4e", 0, 0.0513, 0.25], ["Sb", "8f", 0.0484, 0.4932, 0.9096], ["Sb", "8f", 0.0601, 0.056, 0.0836], ["Sb", "8f", 0.097, 0.3885, 0.7501], ["Sb", "8f", 0.1638, 0.1131, 0.4503], ["Sb", "8f", 0.2261, 0.4095, 0.1324], ["O", "8f", 0.0242, 0.1698, 0.4815], ["O", "8f", 0.0298, 0.3844, 0.1796], ["O", "8f", 0.0438, 0.1439, 0.6637], ["O", "8f", 0.0615, 0.2808, 0.8251], ["O", "8f", 0.0824, 0.2451, 0.3717], ["S", "8f", 0.1723, 0.0722, 0.3119], ["S", "8f", 0.1751, 0.2533, 0.6417], ["S", "8f", 0.2043, 0.4836, 0.9742]], "relaxed_in": "r²SCAN", "starting_structure": "a measured one from the Crystallography Open Database"}, "values": {"host_band_gap_eV": 2.89, "stable_charges": [0, -1], "further_charges_may_be_stable": true, "transition_levels": [{"charges": "0/-1", "above_valence_band_eV": null, "below_conduction_band_eV": null}]}, "ground_state": {"method": "r²SCAN", "program": "our DFT code", "energy_above_hull_meV_per_atom": 0, "magnetic_order": "none"}, "notes_on_the_results": {"notes": ["The perfect crystal gains by a distortion that a defect or a carrier set off in another calculation, so it is probably unstable at 0 K, and these numbers are for the undistorted form.", "VASP then ran DD-RSH-CAM on two of the defect's structures and on the perfect cell, with the atoms held. Those are the states that were stable in r²SCAN or might become so, and the hybrid hasn't tested any other charge. The valence-band top is the perfect cell's highest level, moved by r²SCAN's step from its k-point to the true top, and the gap of 2.9 eV is DD-RSH-CAM's by our DFT code. These values leave out spin–orbit coupling, which narrows the ground state's gap by 0.04 eV. DD-RSH-CAM's share of exact exchange falls from 100% at short range to 17% at long range, which is the inverse of the crystal's electronic permittivity, and is half way between at 0.4 Å.", "As the Fermi level rises through the gap, the defect's charge goes from 0 to −1. (0/−1) isn't settled: at a charge of 0, no state was found that holds its hole, but with a calculated band mass of 3.6 free-electron masses that would be bound too tightly for a hydrogen-like model. It isn't known whether the defect can turn positive.", "Counting from the valence-band top, the study from r²SCAN's energies, in HSE06's gap of 2.5 eV, has (0/−1) not settled.", "At a charge of −1, it has 5 O at 2.04 to 2.60 Å, where Ca had 8 O at 2.42 to 2.55 Å (of which 3 O are now 2.73 to 3.14 Å away), and lies 0.5 Å off the site.", "In DD-RSH-CAM some of the charge is in a band at a charge of 0, so that state is left out.", "These further numbers aren't settled. A state at a charge of 0 isn't counted, since some of the charge is in a band. If it is counted, then by DD-RSH-CAM's own states, at 0 and −1, (0/−1) lies 0.50 eV above the valence-band top. The energy of so spread a hole depends on the cell. At its one k-point, the perfect crystal's highest filled level lies 0.05 eV below the valence-band top, and the hole gains up to 0.23 eV by exchange with itself."]}, "run_times": {"this_property": ["Our DFT code, r²SCAN DFPT permittivity and Born charges with their ground state (54 atoms, 24 k-points, further k-points of its own for the field's response): 6.2 min on 16 vCPUs (Intel Xeon).", "Our DFT code, RPA@r²SCAN dielectric matrix at one q-point with its ground state (54 atoms, 3 k-points, 4,641 empty bands, 100 eV screening cutoff): 31 min on 16 vCPUs (AMD EPYC).", "Our DFT code, DD-RSH-CAM single point (54 atoms, 5 k-points): 4.2 min on 32 vCPUs (AMD EPYC).", "Our DFT code, DD-RSH-CAM's screened stand-in single point with band energies (54 atoms, 5 k-points, bands at 4 k-points): 10 min on 32 vCPUs (AMD EPYC).", "Our DFT code, HSE06 single point with band energies (54 atoms, 5 k-points, bands at 4 k-points): 12 min on 32 vCPUs (AMD EPYC).", "Our DFT code, r²SCAN single point with band energies (54 atoms, 24 k-points, bands at 4 k-points): 27 s on 16 vCPUs (AMD EPYC).", "Our DFT code, r²SCAN DFPT Γ-point phonons, permittivity and Born charges with their ground state (54 atoms, 24 k-points, further k-points of its own for the field's response): 15 min on 16 vCPUs (AMD EPYC).", "Our DFT code, r²SCAN DFPT Γ-point phonons with their ground state (54 atoms, 60 k-points): 40 min on 16 vCPUs (AMD EPYC).", "pydefect, finite-size charge corrections, 9 runs: 2 to 4 s each on 4 vCPUs, summing to 24 s.", "Its runs, timed or not, include those on the perfect crystal, and the semilocal search for the defect's structures."]}}